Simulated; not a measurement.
{"formula": "Sr2(VO)3(SeO3)5", "space_group": "Pnma", "property": "the gap in a hybrid made for molecules, with unscreened exchange at long range", "method": {"name": "a long-range corrected hybrid, starting from the crystal as relaxed in r²SCAN+U (U = 1 eV on V)", "program": "dft", "settings": {"hybrid": "CAM-B3LYP"}, "run_in": "CAM-B3LYP", "as_run": ["The DFT code calculated the crystal as relaxed in r²SCAN+U, with no atom moved and in its magnetic order, in CAM-B3LYP, which has 19% exact exchange at short range and 65% at long range, with parameters fitted to molecules."], "in_general": "CAM-B3LYP (Yanai et al., 2004) and LC-ωPBE (Vydrov and Scuseria, 2006) lack a crystal's screening. Spin–orbit coupling and zero-point motion are left out. Allowing for those, in our tests CAM-B3LYP's gaps were 1 to 3 eV too wide in semiconductors and main-group oxides, and LC-ωPBE's 4 to 5, reaching 5 and 7 with partly filled d shells. CAM-B3LYP was within about 1 eV in alkali halides and alkaline-earth fluorides. The DFT code gives the levels and the moments. Our own scripts find the band edges, taking levels between the k-mesh's points from a like hybrid of shorter range."}, "notes": ["The DFT code calculated the crystal as relaxed in r²SCAN+U, with no atom moved and in its magnetic order, in CAM-B3LYP, which has 19% exact exchange at short range and 65% at long range, with parameters fitted to molecules."], "values": {"band_gap_by_CAM-B3LYP_in_eV": 7.48}, "structure": {"cell": {"a": 16.825, "b": 10.676, "c": 9.076}, "sites": [["Sr", "4c", 0.1906, 0.25, 0.1056], ["Sr", "4c", 0.2811, 0.25, 0.6421], ["V", "4c", 0.4781, 0.25, 0.5213], ["V", "8d", 0.1591, 0.5072, 0.4666], ["Se", "4c", 0.0615, 0.25, 0.5993], ["Se", "8d", 0.0476, 0.0193, 0.1816], ["Se", "8d", 0.1844, 0.5205, 0.8189], ["O", "4c", 0.0418, 0.25, 0.7785], ["O", "4c", 0.432, 0.25, 0.366], ["O", "8d", 0.0598, 0.1151, 0.0296], ["O", "8d", 0.086, 0.6028, 0.4551], ["O", "8d", 0.0913, 0.6151, 0.1174], ["O", "8d", 0.1231, 0.0855, 0.2795], ["O", "8d", 0.1311, 0.13, 0.5996], ["O", "8d", 0.2164, 0.5667, 0.646], ["O", "8d", 0.2395, 0.62, 0.9191], ["O", "8d", 0.248, 0.1052, 0.8581]], "relaxed_in": "r²SCAN+U (U = 1 eV on V)", "starting_structure": "a measured one from the Crystallography Open Database"}, "notes_on_the_results": {"notes": ["Band gap (CAM-B3LYP): 7.48 eV, direct, at Γ. The valence bands are as high at a point near k = (0, 0, 0.33), to within 0.01 eV. r²SCAN+U's own gap is 2.42 eV, and direct. Here k is in the reciprocal axes of the conventional cell.", "Moments in CAM-B3LYP: V1 0.72 (0.72 before), V2 0.71 (0.71 before) μB, with a net moment of 0.00 μB per formula unit."]}, "run_times": {"this_calculation": ["CAM-B3LYP single point (112 atoms, 4 k-points, spin-polarised): 3.3 h on 32 vCPUs (AMD EPYC).", "The DFT code, double-range-separated hybrid single point with band energies (112 atoms, 4 k-points, bands at 2 k-points, spin-polarised): 35 min on 32 vCPUs (AMD EPYC).", "Together these used 125 vCPU-hours."]}}